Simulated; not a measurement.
{"formula": "Y6SnP2Te3", "space_group": "C2/m", "property": "electric field gradients and quadrupole couplings", "method": {"name": "r²SCAN+rVV10", "program": "dft", "known_error": "In our tests on 74 crystals, 83 quadrupole couplings of various elements lay typically 10% from the measured ones, and within 25% four times in five, though small ones can be far off."}, "notes": ["The gradients are for atoms at rest. Vzz is the tensor's principal value of largest size. A site's number counts its element's sites in the structure's order.", "Spin–orbit coupling is left out, which can move the gradients at and beside Sn and Te. In our tests it moved some heavy elements' by next to nothing, and Bi's in Bi₂Se₃ by over half."], "caution": "Some of these results are doubtful; see the notes after them.", "values": {"sites": {"Y1": {"Vzz_1e21_V_per_m2": -2.82, "asymmetry": 0.11}, "Y2": {"Vzz_1e21_V_per_m2": 0.48, "asymmetry": 0.51}, "Y3": {"Vzz_1e21_V_per_m2": 2.64, "asymmetry": 0.31}, "Sn": {"Vzz_1e21_V_per_m2": 1.27, "asymmetry": 0.86}, "P": {"Vzz_1e21_V_per_m2": -0.6, "asymmetry": 0.29, "Vzz_axis": "at 19° to its shortest bond (to Y)"}, "Te1": {"Vzz_1e21_V_per_m2": 4.87, "asymmetry": 0.66}, "Te2": {"Vzz_1e21_V_per_m2": 3.26, "asymmetry": 0.31}}}, "structure": {"cell": {"a": 18.597, "b": 4.196, "c": 8.589, "beta": 104.53}, "sites": [["Y", "4i", 0.1663, 0, 0.1127], ["Y", "4i", 0.1761, 0, 0.5645], ["Y", "4i", 0.4889, 0, 0.7509], ["Sn", "2a", 0, 0, 0], ["P", "4i", 0.3311, 0, 0.6619], ["Te", "2c", 0, 0, 0.5], ["Te", "4i", 0.3355, 0, 0.1675]], "relaxed_in": "r²SCAN+rVV10", "starting_structure": "a calculated one from the Alexandria database"}, "ground_state": {"method": "r²SCAN+rVV10", "program": "dft", "energy_above_hull_meV_per_atom": 31, "magnetic_order": "none"}, "notes_on_the_results": {"notes": ["By Löwdin's projections, P's p orbital along the axis of Vzz holds 1.36 electrons, and the two across it 1.37 each on average. These counts move charge from anions to cations, so they compare only between sites with like neighbours, and to about 0.03 electron. In our tests an imbalance of under 0.2 electron followed the gradient poorly.", "At Y1, Y2, Y3, Sn, Te1 and Te2, a coarser mesh of k-points may change the gradient by up to a quarter, or by 0.04 × 10²¹ V/m² where it is small.", "Where the asymmetry is near 1, Vzz's sign and axis say little."]}, "run_times": {"this_property": ["r²SCAN+rVV10 single point with electric field gradients, 2 runs (12 atoms): 18 s (288 k-points) and 25 s (600 k-points) on 16 vCPUs (AMD EPYC).", "r²SCAN+rVV10 single point (12 atoms, 288 k-points): 26 s on 16 vCPUs (AMD EPYC).", "Together these used 18 vCPU-minutes."]}}